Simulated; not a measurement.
{"formula": "PuTc2Ge2C", "space_group": "P4/mmm", "property": "optical response and colour of a metal", "method": {"name": "r²SCAN", "program": "dft", "known_error": "In our tests on 21 metals, its reflectance near 633 nm missed the measured one by 4 percentage points in the median, but by 19 to 28 in copper, TiN and AuAl₂, and in an earlier test by 38 in VN."}, "notes": ["The spectrum is that of independent particles, without local fields or spin–orbit coupling. The free electrons' damping isn't calculated, but taken as 0.1 eV. The transitions between bands are smeared by 0.1 eV, and their lifetimes, which would smooth peaks and dips, are left out.", "A reflectance is a flat surface's at normal incidence, and the colour is that of its mirror reflection in daylight. They and ε are means over polarisations. The film is free-standing and has that mean ε, and the sunlight is AM1.5G. The sphere is far smaller than the wavelength, and a value for a range is a mean over photon energy.", "These are the figures of the magnetic order that is given, and can change much with that order. The plasma energy and colour can be far off if the moments are false. Correlation, which makes the electrons of a narrow f band heavier, is left out, so the real plasma energies are probably lower. r²SCAN misplaces the f levels of Pu, so the transitions from or to them are unreliable.", "The lowest plasmon is taken as the first energy at which ε₁ rises through zero with an ε₂ under 2, or under 5 if that zero is sharp. The strongest peak of energy loss can lie far higher. Over 8 eV ε₁ often grazes zero, so the plasmon can be many eV wide, and another zero could have counted. Its energy hasn't been tested against measurement.", "The remaining notes are on the crystal's structure and ground state.", "A partly filled 5f shell has several states in r²SCAN, and a calculation can end in one that is up to 0.1 eV per atom above the lowest, with another gap and another ranking of the magnetic orders. In our tests, r²SCAN's volumes for metals with moments on plutonium ran from 6% too small to 10% too large.", "The ground state's moments on plutonium are the spins alone, without the orbital moments that spin–orbit coupling brings. The real moments on plutonium, and their order, may be quite different, and in many such metals they vanish.", "DFT can miss strong correlation in the 5f bands of plutonium, so the real states at the Fermi level may be quite different.", "r²SCAN can give a metal moments that are too large, or that the real one lacks, and can choose the wrong order."], "caution": "The crystal's structure or ground state is in some doubt; see the notes after the results.", "structure": {"cell": {"a": 4.154, "c": 5.439}, "sites": [["Pu", "1a", 0, 0, 0], ["Tc", "2e", 0, 0.5, 0.5], ["Ge", "2h", 0.5, 0.5, 0.2217], ["C", "1b", 0, 0, 0.5]], "relaxed_in": "r²SCAN", "starting_structure": "a calculated one from the Alexandria database"}, "values": {"unscreened_plasma_energy_of_free_electrons_eV": 2.79, "least_unscreened_plasma_energy_over_polarisations_eV": 2.45, "polarisation_of_plasmon_and_onset": "along c", "lowest_plasmon_eV": 16.97, "interband_onset_eV": null, "reflectance_percent": {"450 nm": 46, "550 nm": 51, "633 nm": 51, "650 nm": 51}, "permittivity_at_633_nm": {"ε1": 5.7, "ε2": 21}, "interband_ε2": {"0.5 eV": 37, "0.75 eV": 36, "1 eV": 35, "1.25 eV": 32, "1.5 eV": 27, "2 eV": 21, "3 eV": 15, "5 eV": 13}, "colour_CIELAB": {"L*": 77, "a*": -2, "b*": 4, "C*": 5}, "sunlight_absorbed_by_an_opaque_piece_percent": 46, "daylight_through_a_10_nm_film_percent": 22, "width_of_hyperbolic_range_eV": 0.0, "absorption_of_a_small_sphere_in_water_um2_per_um3": {"400 to 700 nm": 13, "700 to 1350 nm": 4.6}, "mean_interband_ε2_from_800_to_2500_nm": 34}, "ground_state": {"method": "r²SCAN", "program": "dft", "energy_above_hull_meV_per_atom": 8, "magnetic_order": "ferromagnetic", "kind_of_order_is_decided_in_this_method": false}, "notes_on_the_results": {"notes": ["The free electrons' plasma energy is 2.79 eV (2.4 across c and 3.4 along c). The plasmon is given for light polarised along c, where the crystal conducts best. That polarisation's ε₁ first rises through zero at 0.70 eV, but with an ε₂ of 40 that is too damped to count as a plasmon. The lowest zero that is sharp, or has little loss, is the plasmon at 16.97 eV.", "For light polarised along c, the ε₂ of the transitions between bands is already over 1 at 0.3 eV, the lowest energy that is looked at, so no onset is given. A clear window, in which it stays under 1 just above the plasmon, is looked for only where the plasmon lies under 5 eV.", "At 633 nm, depending on the polarisation, it reflects 49% across c and 54% along c, a contrast of 5 points.", "The absorption of a small sphere of it in water has no strong, clear peak between 0.5 and 5 eV, but rises to 36 μm² per μm³ by 5 eV. The sphere's plasmon needs ε₁ near −3.5 and a small ε₂.", "From 5.17 eV to 6.05 eV, ε₁ is negative for one polarisation and positive for another, and that is the widest of several such stretches. But to count as hyperbolic it has to be larger in size than ε₂ in both, and no such range is 0.05 eV wide. Within that stretch it comes nearest at 5.80 eV, where ε is −1.4 + 9.9i across c and 1.6 + 9.3i along c.", "The remaining notes are on the crystal's structure and ground state.", "The magnetic order is undecided, since the lowest states are too close to rank with confidence.", "Spin–orbit coupling takes the ground state's density of states at the Fermi level from 1.06 to 0.85 per eV per atom. So large a change may come from a sharp peak, and is then unreliable."]}, "run_times": {"this_property": ["r²SCAN single point with independent-particle optics (6 atoms, 864 k-points, 51 empty bands, k·p interpolation between the k-points, spin-polarised): 11 min on 4 vCPUs (Intel Xeon)."]}}